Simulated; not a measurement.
{"formula": "KBiS2", "space_group": "R-3m", "property": "relaxed structure and formation energy", "method": {"name": "r²SCAN+rVV10", "program": "dft", "known_error": "On compounds with a large volume per atom in our tests, it missed measured formation enthalpies by 0.06 eV per atom and volumes by 1.7% on average. Its competing phases and elements may have used one too. Put on one zero, their energies agreed within 0.13 meV per atom in nine of ten, but about one magnetic run in fifty ended in another state."}, "notes": ["A learned potential took the relaxation's first steps, and DFT finished it. No distortion of lower symmetry was looked for, except any that an order of spins or orbitals brings, so the crystal may be unstable against one.", "The values with spin–orbit coupling rest on a further run, with no atom moved. All the others leave it out. In our tests on four compounds of Pb, formation energies lay 0.12 eV per atom below measured enthalpies on average without the coupling, and 0.03 below with it.", "The hull is built from a list of measured and predicted phases of these elements, in the same method. Most of those were relaxed by a learned potential and then loosely by DFT, which in a few left the potential's cell as it was.", "Without spin–orbit coupling, which lowers free atoms of Tl, Pb, Bi and Po, the cohesive energy is too high.", "The formation energy is relative to bcc K, rhombohedral Bi and orthorhombic S₈.", "Without spin–orbit coupling, the gap in r²SCAN+rVV10 of a compound of Pb, Bi or Po can be far wider than the real one, as it is in PbTe and Bi₂Te₃.", "With spin–orbit coupling a gap in r²SCAN+rVV10 is usually too narrow, so it needn't be nearer the real one than the gap without."], "structure": {"cell": {"a": 4.105, "c": 22.032}, "sites": [["K", "3a", 0, 0, 0], ["Bi", "3b", 0, 0, 0.5], ["S", "6c", 0, 0, 0.2382]], "relaxed_in": "r²SCAN+rVV10", "before_relaxation": {"source": "a measured one from the Crystallography Open Database", "space_group": "R-3m", "cell": {"a": 4.129, "c": 22.09}, "sites": [["K", "3a", 0, 0, 0], ["Bi", "3b", 0, 0, 0.5], ["S", "6c", 0, 0, 0.2377]]}}, "values": {"formation_energy_eV_per_atom": -0.952, "energy_above_hull_meV_per_atom": 0, "cohesive_energy_eV_per_atom": 3.36, "band_gap_eV": 1.78, "gap_is_direct": false, "least_direct_gap_eV": 2.07, "density_g_per_cm3": 4.84, "volume_Å3_per_atom": 26.79, "magnetic_order": "none", "formation_energy_with_spin_orbit_eV_per_atom": -0.863, "band_gap_with_spin_orbit_eV": 1.23, "least_direct_gap_with_spin_orbit_eV": 1.51, "dimensions_of_bonding": 3, "is_polar": false, "nearest_neighbours_Å": {"Bi–S": 2.85, "K–S": 3.16}, "neighbours": {"K": "6 S at 3.16 Å [KS₆ octahedron, angles 81 to 99°]", "Bi": "6 S at 2.85 Å [BiS₆ octahedron]", "S": "3 Bi at 2.85 Å and 3 K at 3.16 Å"}, "lowest_mixture_of_other_formulas": [{"formula": "K2Bi8S13", "space_group": "C2/m", "share_of_atoms": 0.523, "formation_energy_eV_per_atom": -0.629, "structure_is_by_analogy": true}, {"formula": "K3BiS3", "space_group": "P2_13", "share_of_atoms": 0.477, "formation_energy_eV_per_atom": -1.15}], "energy_above_that_mixture_meV_per_atom": -74}, "measured": ["Measured at 293 K: a = 4.129 Å and c = 22.090 Å (McClain et al., Chemical Science, 2020; COD 1559617). The relaxed volume is 1.4% smaller. In the measured cell, the relaxed fractional coordinates put every atom within 0.02 Å of its measured place.", "The measured optical gap is 1.55 eV, at room temperature, by diffuse reflectance, on a powder, taken here to be of the form with space group R-3m (McClain et al., Chemical Science, 2021).", "Measured on KBiS2 (alloy, Fm-3m): band gap 1.23 eV (diffuse reflectance).", "Measured: volume 27.18 Å³/atom (293 K, diffraction)."], "notes_on_the_results": {"notes": ["Through its 6 S, Bi shares edges with 6 Bi. That count leaves out K.", "Learned potentials relaxed some other structures of this formula and put them higher, and DFT didn't calculate them, so one may still be lower. The nearest are in space groups C2/c and P2_1/c, and are estimated to lie about 55 and 110 meV per atom higher.", "The relaxed crystal is itself among the listed phases, one from the Materials Project, and the Materials Project or the COD lists a sample in its space group.", "No moments survive from a start with parallel spins.", "The band gap is indirect, from a point near k = (0.11, 0.15, 0.31) to the zone-boundary point k = (0, 0, 1.5). The least direct gap lies at the zone-boundary point k = (0, 0, 1.5). Here k is in the reciprocal axes of the conventional cell."]}, "run_times": {"relaxation_and_ground_state": ["r²SCAN+rVV10 single point, 3 runs (4 atoms): from 4 s (100 k-points, spin-polarised) to 6 s (392 k-points) on 4 vCPUs (AMD EPYC), summing to 15 s.", "r²SCAN+rVV10 relaxation (4 atoms, 100 k-points, 4 steps): 6 s on 4 vCPUs (AMD EPYC).", "r²SCAN+rVV10 single point with band energies, 4 runs (4 atoms, 100 k-points): from 5 s (bands at 30 k-points) to 6 s (bands at 67 k-points) on 4 vCPUs (AMD EPYC), summing to 22 s.", "r²SCAN+rVV10+SOC single point with band energies (4 atoms, 64 k-points, bands at 11 k-points): 7 s on 4 vCPUs (AMD EPYC).", "r²SCAN+rVV10+SOC single point with band energies (4 atoms, 64 k-points, with a search for the band edges over many further k-points): 6 s on 16 vCPUs (AMD EPYC).", "Together these used 4.9 vCPU-minutes."]}}